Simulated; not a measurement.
{"formula": "Ba4ZnN", "space_group": "I4_1/a", "property": "Bader charges", "method": {"name": "r²SCAN, with Bader's analysis of the density", "program": "our DFT code", "known_error": "In our tests on over 100 crystals, our DFT code's and VASP's mean charges of an element differed by 0.01 e in the median, and by about 0.3 e at most, in perchlorates, where our DFT code's match a calculation with all the electrons."}, "notes": ["A Bader charge is not an oxidation state: in a salt it's usually smaller, and in an alloy it also counts how the atoms share the space.", "Our own script averages the atoms' charges, and gives any maximum of the density on a bond between two like atoms of a non-metal or metalloid to those atoms.", "The remaining notes are on the crystal's structure and ground state.", "r²SCAN can give a metal moments that are too large, or that the real one lacks, and can choose the wrong order."], "caution": "Some of these results are doubtful; see the notes after them.", "values": {"mean_charges_e": null}, "structure": {"origin_choice": 2, "cell": {"a": 7.593, "c": 17.677}, "sites": [["Ba", "16f", 0.1511, 0.0087, 0.6992], ["Zn", "4a", 0, 0.25, 0.125], ["N", "4b", 0, 0.25, 0.625]], "relaxed_in": "r²SCAN", "starting_structure": "a calculated one from the Alexandria database"}, "ground_state": {"method": "r²SCAN", "program": "our DFT code", "energy_above_hull_meV_per_atom": 65, "magnetic_order": "ferromagnetic", "kind_of_order_is_decided_in_this_method": false}, "notes_on_the_results": {"notes": ["A run for this analysis departs from the ground state's: a moment differs by 0.26 μB. So one of the two isn't converged, or they are in different states. For that reason its figures, which follow, don't count as the crystal's values.", "Bader charges, in e, as each element's mean: Ba +0.92, Zn −1.80 and N −1.88.", "The atoms' regions have mean volumes, in Å³, of: Ba 41.8, Zn 62.6 and N 25.0.", "The remaining notes are on the crystal's structure and ground state.", "The magnetic order is undecided, since a rougher run with opposed spins, which are slight within the atomic spheres, ended near or below parallel spins and wasn't followed up."]}, "run_times": {"this_property": ["Our DFT code, r²SCAN single point with Bader charges (12 atoms, 200 k-points, spin-polarised): 69 s on 16 vCPUs (AMD EPYC)."]}}